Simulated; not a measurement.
{"formula": "BaSr6", "space_group": "P-1", "property": "orbital make-up of the electronic states", "method": {"name": "r²SCAN, with Löwdin's projections of the states", "program": "our DFT code", "known_error": "In our tests on 61 crystals, our DFT code and VASP agreed within 0.05 eV on a centre and 1 point on a share nine times in ten, but another choice of orbitals often changes a share by 10 to 60% of itself, and typically moves a centre by 0.1 eV, or by 0.3 for an early metal's d and 0.7 for a metal's p."}, "notes": ["Our DFT code projects the states on free atoms' orbitals, made orthogonal by Löwdin's method, and our own script averages over energy, so counts and shares are approximate."], "caution": "Some of these results are doubtful; see the notes after them.", "values": {"filled_shells": null, "shares_at_the_fermi_level_percent": null}, "structure": {"cell": {"a": 4.232, "b": 10.355, "c": 10.771, "alpha": 115.09, "beta": 101.32, "gamma": 97.85}, "sites": [["Ba", "1a", 0, 0, 0], ["Sr", "2i", 0.1467, 0.5652, 0.8551], ["Sr", "2i", 0.303, 0.142, 0.7081], ["Sr", "2i", 0.423, 0.7107, 0.5717]], "relaxed_in": "r²SCAN", "starting_structure": "a calculated one from the Alexandria database"}, "ground_state": {"method": "r²SCAN", "program": "our DFT code", "energy_above_hull_meV_per_atom": 1, "magnetic_order": "antiferromagnetic"}, "notes_on_the_results": {"notes": ["A run for this analysis departs from the ground state's: a moment differs by 0.18 μB. So one of the two isn't converged, or they are in different states. For that reason its figures, which follow, don't count as the crystal's values. Filled states per atom, of the shells that this analysis covers, with their centre, and in brackets their mean energies around the 10% and the 90% mark: Ba 5p, 6.0 electrons at −14.70 eV (−14.84 to −14.59). Energies are from the Fermi level, and states are counted down to −17 eV. A shell may have gaps between its marks, and a little weight in a distant band can pull either one far out.", "A run for this analysis departs from the ground state's: a moment differs by 0.18 μB. So one of the two isn't converged, or they are in different states. For that reason its figures, which follow, don't count as the crystal's values. States at the Fermi level, per eV and per atom of each element: Ba 5d 0.980 and Sr 4d 0.691. So the states there are 15% Ba 5d, 64% Sr 4d and 21% in other orbitals. The d shells of Ba and Sr are wide enough to take in part of their neighbours' states, so their shares can be too high. All the states, of both spins, per eV and atom: 0.924 at the Fermi level. Below it they average 0.763 over 0.3 eV and 0.902 over 1.5 eV, and above it 0.764 and 1.701. Averaged over about 0.1 eV, the curve that gives those means has 0.538 at its own Fermi level, so the figures at the Fermi level depend much on how the states are smeared and sampled. Within 1.5 eV of the Fermi level, and averaged over about 0.1 eV, that density is highest (2.13) at +0.85 eV. It is lowest (0.54) at the Fermi level.", "The remaining notes are on the crystal's structure and ground state.", "The crystal's relaxation began in space group R-3 with 7 atoms in the primitive cell, and didn't keep that symmetry.", "DFT often gives a metal weak moments that the real one lacks, so this one's may not be real."]}, "run_times": {"this_property": ["Our DFT code, r²SCAN single point with density of states, 8 runs (14 atoms, 448-point k-mesh for the density of states, spin-polarised): from 40 min (108 k-points) to 2.1 h (195 k-points) on 32 vCPUs, summing to 9.3 h.", "Our DFT code, r²SCAN single point with density of states, with its SCF unconverged, 4 runs (14 atoms, 448-point k-mesh for the density of states, spin-polarised): from 13 min (108 k-points) to 25 min (195 k-points) on 16 vCPUs (AMD EPYC), summing to 79 min.", "Together these used 320 vCPU-hours.", "Of these, the runs added for the analysis of the shells (methods run: r²SCAN) used 154 vCPU-hours.", "Of these, the runs added for the analysis of the Fermi level (methods run: r²SCAN) used 166 vCPU-hours.", "A calculation may also rest on runs that weren't added for it."]}}